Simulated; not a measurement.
{"formula": "SrIn2O4", "space_group": "Pnma", "property": "an insulator's quasiparticle gap, as photoemission measures it", "method": {"name": "G₀W₀, starting from the crystal as relaxed in r²SCAN", "program": "dft", "settings": {"start": "HSE06"}, "as_run": ["G₀W₀ from HSE06, by the DFT code, on the structure that r²SCAN relaxed in the DFT code, with the screening's full dependence on frequency and without spin–orbit coupling or phonons."], "by_quantity": ["band gap, least direct gap: G₀W₀ from HSE06"], "in_general": "One step of many-body perturbation theory corrects a starting functional's band edges for screened exchange and correlation. Excitons, phonons and spin–orbit coupling, which usually lower absorption edges, are left out. Started from r²SCAN it averaged 0.1 eV above 24 simple solids' measured gaps, and started from HSE06 0.3, scattering by 0.2. From r²SCAN, shallow filled d levels left gaps too narrow, by 1.4 eV in CuCl and 0.5 in ZnO, probably partly because our basis is incomplete. The DFT code calculates the quasiparticle levels. Our own scripts extrapolate them in plane waves and k-points, interpolate the corrections onto the crystal's denser bands, and for heavy atoms may estimate spin–orbit coupling from its effect in r²SCAN."}, "notes": ["G₀W₀ from HSE06, by the DFT code, on the structure that r²SCAN relaxed in the DFT code, with the screening's full dependence on frequency and without spin–orbit coupling or phonons."], "caution": "Some of these results are doubtful; see the notes after them.", "structure": {"cell": {"a": 9.85, "b": 3.276, "c": 11.531}, "sites": [["Sr", "4c", 0.2442, 0.25, 0.1526], ["In", "4c", 0.0695, 0.25, 0.3887], ["In", "4c", 0.0812, 0.25, 0.8939], ["O", "4c", 0.0805, 0.25, 0.5745], ["O", "4c", 0.2933, 0.25, 0.8334], ["O", "4c", 0.3792, 0.25, 0.5211], ["O", "4c", 0.4773, 0.25, 0.2828]], "relaxed_in": "r²SCAN", "starting_structure": "a measured one from the Crystallography Open Database"}, "values": {"band_gap_by_G₀W₀_from_HSE06_in_eV": 4.27, "least_direct_gap_by_G₀W₀_from_HSE06_in_eV": 4.32, "excess_of_the_least_direct_gap_over_the_band_gap_by_G₀W₀_from_HSE06_in_eV": 0.05}, "notes_on_the_results": {"notes": ["Band gap by G₀W₀: 4.27 eV, indirect, from a point near k = (0, 0.19, 0.41) to Γ. The least direct gap is 4.32 eV, at Γ. Other k-points, in another valley or along a flat band, lie so near an edge in energy that whether the gap is direct is too close to tell. Taken at face value, the valence band is 0.03 eV lower at a point near k = (0, 0.32, 0) than at a point near k = (0, 0.19, 0.41). Here k is in the reciprocal axes of the conventional cell.", "In HSE06, G₀W₀'s two edge states lie 3.46 eV apart. With bare exact exchange in place of HSE06's exchange and correlation they would lie 11.3 eV apart, so screening takes back 7.0 eV. The quasiparticles' weights Z are 0.79 at the top and 0.85 at the bottom.", "Convergence: 12 k-points, with the screening and the empty bands cut off at 100 eV, give an unconverged 3.88 eV. Extrapolating the mesh, from 6 and 12 points, changes that by −0.01 eV. Extrapolating the basis, by runs with harder PAW files and cutoffs of up to 260 eV on a coarser mesh, from r²SCAN, and by a remainder that is fitted to higher cutoffs in small cells, changes it by +0.39 eV. An edge lies between the mesh's points, where the correction is interpolated. The numerical error is about ±0.07 eV, mostly from the basis.", "Spin–orbit coupling changes r²SCAN's gap by under 0.02 eV."], "on_the_method": {"caveats": ["An edge lies between the mesh's points, where the correction is interpolated. The numerical error is about ±0.07 eV, mostly from the basis."], "uncertainty_of_the_calculation": {"band gap": "0.07 eV"}}}, "run_times": {"this_calculation": ["G₀W₀@HSE06 quasiparticle energies with their ground state (28 atoms, 6 k-points, 965 bands, 100 eV screening cutoff): 2.0 min on 4 vCPUs (AMD EPYC).", "G₀W₀@HSE06 quasiparticle energies with their ground state (28 atoms, 12 k-points, 965 bands, 100 eV screening cutoff): 83 s on 16 vCPUs (AMD EPYC).", "G₀W₀@r²SCAN quasiparticle energies with their ground state, 2 runs (28 atoms, 3 k-points): 28 s (965 bands, 100 eV screening cutoff) and 54 s (1,061 bands, 105 eV screening cutoff) on 4 vCPUs (AMD EPYC).", "G₀W₀@r²SCAN quasiparticle energies with their ground state (28 atoms, 3 k-points, 1,943 bands, 165 eV screening cutoff): 35 s on 16 vCPUs (AMD EPYC).", "G₀W₀@r²SCAN quasiparticle energies with their ground state (28 atoms, 3 k-points, 3,694 bands, 260 eV screening cutoff): 1.8 min on 60 vCPUs (Intel Xeon).", "r²SCAN single point with band energies, 2 runs (28 atoms, 24 k-points): 15 s (bands at 2 k-points) and 18 s (bands at 5 k-points) on 4 vCPUs (AMD EPYC).", "r²SCAN+SOC single point with band energies (28 atoms, 24 k-points, with a search for the band edges over many further k-points): 46 s on 16 vCPUs (AMD EPYC).", "Together these used 2.7 vCPU-hours."]}}